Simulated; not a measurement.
{"formula": "Rb3Sc2PuS6", "space_group": "C2/m", "property": "band gap", "method": {"name": "HSE06, without phonons or spin–orbit coupling", "program": "dft", "known_error": "We have no test on such magnets, and in our tests on four magnetic dioxides of actinides HSE06 missed the measured gap by 0.3 eV on average."}, "notes": ["The least direct gap is taken within one spin.", "Spin–orbit coupling, which is left out, splits a partly filled f shell, and may change this gap markedly.", "Coordinates of k are in the reciprocal axes of the conventional cell.", "The remaining notes are on the crystal's structure and ground state.", "A partly filled 5f shell has several states in r²SCAN, and a calculation can end in one that is up to 0.1 eV per atom above the lowest, with another gap and another ranking of the magnetic orders.", "r²SCAN puts the filled 5f levels of plutonium too high and the empty ones too low, so the real gap may be much wider than r²SCAN's.", "r²SCAN+rVV10 can choose the wrong magnetic order, or give one to a crystal that really has none."], "caution": "The crystal's structure or ground state is in some doubt; see the notes after the results.", "values": {"band_gap_eV": 2.16, "gap_type": "indirect", "valence_top_at": "Γ", "conduction_bottom_at": "zone-boundary point k = (0, 1, 0)", "least_direct_gap_eV": 2.58, "least_direct_gap_at": "zone-boundary point k = (0.5, 0.5, −0.5)", "band_gap_with_spin_orbit_eV": null}, "structure": {"cell": {"a": 6.813, "b": 11.86, "c": 7.898, "beta": 106.84}, "sites": [["Rb", "2a", 0, 0, 0], ["Rb", "4g", 0, 0.3366, 0], ["Sc", "4h", 0, 0.167, 0.5], ["Pu", "2d", 0, 0.5, 0.5], ["S", "4i", 0.2118, 0, 0.6868], ["S", "8j", 0.2376, 0.3243, 0.688]], "relaxed_in": "r²SCAN+rVV10", "starting_structure": "a calculated one from the Alexandria database"}, "ground_state": {"method": "r²SCAN+rVV10", "program": "dft", "energy_above_hull_meV_per_atom": 12, "band_gap_eV": 0.94, "band_gap_with_spin_orbit_eV": 0.7, "magnetic_order": "ferromagnetic", "kind_of_order_is_decided_in_this_method": false}, "notes_on_the_results": {"notes": ["Both edges belong to the majority spin.", "HSE06 with spin–orbit coupling isn't set up here for magnets. The change that the coupling makes in r²SCAN+rVV10 would leave a gap of 1.93 eV, but what it does to this partly filled shell there needn't hold in HSE06.", "The remaining notes are on the crystal's structure and ground state.", "The ground state's moments on plutonium are the spins alone, without the orbital moments that spin–orbit coupling brings. The real moments on plutonium, and their order, may be quite different, or they may vanish.", "The magnetic order is undecided, since the lowest states are too close to rank with confidence.", "The gap depends on the order: in r²SCAN+rVV10 and on the same k-points, another state, with opposed spins and no net moment, has a gap that is 0.06 eV wider."]}, "run_times": {"this_property": ["HSE06 single point with band energies, 2 runs (12 atoms, 3×3×3 k-mesh, bands at 7 k-points, spin-polarised): 6.2 to 27 min each on 16 vCPUs (Intel Xeon).", "PBEsol+U single point, 2 runs (12 atoms, 12 k-points, spin-polarised): 8 to 11 s each on 4 vCPUs (AMD EPYC).", "PBEsol+U search for the lowest filling of the orbitals (12 atoms, 12 k-points, spin-polarised, light settings): 2.0 min on 4 vCPUs (Intel Xeon).", "Together these used 8.9 vCPU-hours."]}}